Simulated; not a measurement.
{"material": "amorphous Zn₆₄In₂₂Zr₁₄ oxide", "nominal_atomic_percent": {"In": 9.78, "O": 55.56, "Zn": 28.44, "Zr": 6.22}, "how_its_cells_were_made": "The learned potential PET-MAD-S 1.6 cooled 6 melts of about 101 atoms (starting temperature 2800 to 3100 K) at 65 to 200 K/ps, with its pressure corrected to DFT's, to 45% of their starting temperature, and then to 300 K in a few ps. VASP, in r²SCAN+rVV10 without spin, then relaxed each glass's atoms and volume at 0 K. Springs kept the hot anions from pairing. So fast a quench leaves more disorder than a real glass has, and the composition may really crystallise or unmix.", "cell": "Number 2 of 6. One cell's values scatter about the glass's.", "atoms_in_the_cell": {"In": 10, "O": 56, "Zn": 29, "Zr": 6}, "structure": {"method": "A learned potential's quench, last relaxed in r²SCAN+rVV10 by our DFT code.", "cubic_cell_side_angstrom": 10.813, "positions_angstrom": {"In": [[8.95, 0.2, 1.76], [10.56, 2.1, 4.44], [7.33, 0.71, 9.55], [4.61, 0.42, 6.81], [8.92, 6.96, 2.38], [1.49, 7.66, 3.06], [3.6, 1.99, 9.59], [5.77, 3.99, 9.23], [0.32, 7.26, 10.46], [5.31, 1.67, 3.7]], "O": [[3.65, 9.88, 5.42], [7.29, 7.55, 1.15], [1.46, 1.32, 3.51], [8.76, 1.95, 0.33], [0.96, 9.45, 4.19], [5.14, 2.54, 7.71], [2.06, 8.33, 9.43], [0.27, 0.8, 9.07], [2.28, 3.08, 8.24], [1.65, 5.69, 10.18], [3.07, 1.61, 6.04], [2.33, 6.92, 4.99], [8.99, 9.1, 2.85], [0.22, 1.02, 6.18], [4.34, 6.92, 10.62], [1.67, 5.98, 7.52], [4.17, 7.93, 7.71], [8.87, 9.78, 6.02], [8.54, 10.0, 8.75], [3.92, 3.91, 10.55], [6.65, 3.06, 2.8], [0.05, 0.52, 1.12], [0.05, 6.88, 1.68], [7.79, 6.07, 3.92], [10.23, 3.77, 9.43], [10.47, 4.15, 4.13], [2.1, 1.33, 0.06], [5.23, 6.23, 5.15], [3.05, 0.21, 8.45], [4.76, 3.42, 4.87], [6.58, 9.06, 4.24], [5.66, 1.75, 10.31], [7.49, 10.21, 0.49], [2.17, 5.57, 2.58], [10.44, 6.94, 4.46], [4.42, 5.15, 7.94], [7.24, 7.35, 6.96], [0.97, 3.43, 1.14], [3.75, 8.0, 2.88], [5.14, 5.32, 2.45], [5.54, 10.67, 2.59], [3.97, 9.97, 10.77], [7.6, 4.76, 8.57], [9.12, 4.91, 1.46], [8.26, 1.8, 7.84], [6.64, 4.53, 0.26], [1.82, 9.15, 1.36], [1.93, 4.06, 5.48], [8.89, 1.1, 3.65], [6.2, 0.91, 5.43], [4.11, 2.09, 2.05], [9.19, 6.9, 9.64], [10.51, 9.2, 10.45], [9.86, 5.16, 6.81], [5.93, 10.29, 8.12], [7.46, 3.87, 5.58]], "Zn": [[2.21, 2.16, 1.94], [5.87, 6.31, 0.88], [7.45, 9.25, 7.34], [7.97, 3.35, 1.45], [4.36, 9.45, 8.99], [8.57, 8.78, 10.3], [3.69, 8.38, 1.01], [1.54, 1.34, 7.58], [4.68, 9.36, 3.84], [1.01, 10.47, 2.54], [5.51, 6.5, 7.09], [3.78, 6.15, 3.63], [8.63, 6.34, 7.85], [6.89, 9.15, 2.2], [4.93, 0.52, 0.91], [9.95, 8.88, 4.69], [6.86, 2.37, 6.58], [7.74, 10.65, 4.69], [8.56, 5.15, 10.38], [8.97, 4.96, 5.04], [3.24, 8.14, 6.05], [9.66, 0.27, 7.48], [1.01, 4.52, 8.67], [1.97, 0.17, 5.09], [9.02, 3.58, 7.88], [0.18, 4.83, 2.29], [6.94, 7.43, 5.01], [5.12, 3.63, 1.34], [2.56, 4.81, 0.86]], "Zr": [[1.48, 10.16, 10.33], [6.22, 4.65, 4.13], [0.83, 5.66, 5.67], [3.51, 3.57, 6.51], [10.8, 2.17, 10.61], [3.14, 6.61, 9.01]]}}, "density": {"method": "The volume that VASP's r²SCAN+rVV10 gave after the learned potential's quench.", "known_error": "It was 4% from the measured density (root mean square) in 45 oxide glasses and dense films.", "g_per_cm3": 5.89}, "thermal_conductivity": {"method": "Calculated by the harmonic theory of Allen and Feldman, in r²SCAN+rVV10 without spin, by our plane-wave PAW DFT code. That relaxed the cell's atoms again at its volume, to 0.003 eV/Å, and found its force constants by perturbation theory, at 500 eV and Γ. They were interpolated to 4×4×4 wavevectors, with the long-ranged forces of the Born charges. A mode's diffusivity sums its couplings to the others by the heat flux, and we gave that sum's delta function a Gaussian's standard deviation of 0.94 meV, which is four spacings of the lower half of the modes. The modes have Bose–Einstein statistics, and the structure is frozen at every temperature. Anharmonicity, the long free paths of sound waves, any electrons' heat and a film's interfaces are left out.", "known_error": "It usually reads low, and it failed its check on films. For about 55 bulk oxide glasses at room temperature, it gave a median 0.8 of the measured value, and 0.65 to 1.1 for eight in ten. About a quarter of those were measured as diffusivities, which we multiplied by our own heat capacities. For 19 oxide and nitride films the median was 0.8 too, but that range was 0.5 to 1.6, and it predicted the changes between one laboratory's films no better than assuming none. In–Zn and In–Ga–Zn oxides read 0.45 to 0.75, and no oxide of Hf or Zr could be checked. Other temperatures are nearly unchecked, and the cold values can be much lower still, as Si₃N₄'s was at 100 K.", "at_300_k_w_per_m_k": 0.88, "along_x_y_and_z_at_300_k_w_per_m_k": [0.887, 0.871, 0.881], "by_temperature_w_per_m_k": {"100 K": 0.498, "150 K": 0.655, "200 K": 0.761, "250 K": 0.832, "300 K": 0.88, "400 K": 0.937, "500 K": 0.967, "600 K": 0.985}}, "dielectric_response": {"method": "Perturbation theory in r²SCAN+rVV10 by our DFT code, on a shifted 2×2×2 mesh, with the ions' part from the harmonic modes at Γ. One soft mode can dominate that part in a cell.", "known_error": "These weren't themselves checked against measurements. In 356 oxide cells both constants were a median 2% above those of a method in VASP, whose static constant erred by about 25% against measured oxides. That one was 1.6 to 1.8 times too high for five of nine films with much La or Zr, and only 0.4 to 0.6 of the four highest measured constants, those of Nb₂O₅, SrTa₂O₆, LaLuO₃ and a bismuth borate.", "electronic_dielectric_constant": 4.36, "static_dielectric_constant": 16.3, "mean_born_charges_e": {"In": 3.21, "O": -2.22, "Zn": 2.13, "Zr": 5.12}}, "notes_on_the_results": {"remarks": ["2 of the 6 melts showed Bragg peaks at first, and ended amorphous only when cooled again, faster."]}, "run_times": ["r²SCAN+rVV10 relaxation, perturbation theory with a field and Allen–Feldman sums in our DFT code (101 atoms): 690 s on 16 vCPUs (AMD EPYC)."]}